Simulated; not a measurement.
{"formula": "Mg3HgS4", "space_group": "Pmn2_1", "property": "elastic stiffness", "method": {"name": "r²SCAN, from the stresses under strains of about 1% with the atoms relaxed, at 0 K", "program": "dft", "known_error": "In our tests of r²SCAN on semiconductors and insulators without moments, the bulk modulus was typically 6% from the measured one (167 crystals), and the shear modulus 4%, mostly too high (57)."}, "notes": ["The constants are the independent ones, in Voigt's notation, with x along a and y in the plane of a and b.", "The first three moduli are a polycrystal's, as Hill's means of Reuss's and Voigt's bounds, and they give the sound speeds and the Debye temperature. The hydrostatic bulk modulus is a single crystal's, in the limit of zero pressure. The minimum conductivity is Cahill's estimate of what vibrations alone would carry in the same solid fully disordered, at high temperature, and isn't the crystal's.", "An elastically stable crystal can still have unstable vibrations.", "The values leave out spin–orbit coupling.", "The remaining notes are on the crystal's structure and ground state.", "The gap in r²SCAN is typically 20 to 30% too narrow, by our tests."], "values": {"bulk_modulus_GPa": 59.2, "shear_modulus_GPa": 19.1, "young_modulus_GPa": 51.8, "poisson_ratio": 0.35, "elastically_stable": true, "elastic_constants_GPa": {"C11": 86.2, "C12": 49.0, "C13": 42.2, "C22": 86.0, "C23": 42.1, "C33": 94.4, "C44": 16.9, "C55": 16.9, "C66": 18.5}, "density_g_per_cm3": 3.55, "hydrostatic_bulk_modulus_GPa": 59.2, "bulk_modulus_bounds_GPa": [59.2, 59.2], "shear_modulus_bounds_GPa": [18.9, 19.3], "universal_anisotropy_index": 0.12, "bulk_over_shear_modulus": 3.1, "young_moduli_along_x_y_z_GPa": [53.8, 53.7, 68.1], "linear_compressibilities_along_x_y_z_per_TPa": [5.66, 5.7, 5.52], "longitudinal_sound_speed_km_per_s": 4.88, "transverse_sound_speed_km_per_s": 2.32, "mean_sound_speed_km_per_s": 2.61, "debye_temperature_K": 271, "minimum_lattice_thermal_conductivity_W_per_m_K": 0.65}, "structure": {"cell": {"a": 8.114, "b": 7.025, "c": 6.585}, "sites": [["Mg", "2a", 0, 0.1684, 0], ["Mg", "4b", 0.2501, 0.6662, 0.0005], ["Hg", "2a", 0, 0.8333, 0.4975], ["S", "2a", 0, 0.1791, 0.6277], ["S", "2a", 0, 0.8351, 0.1064], ["S", "4b", 0.2413, 0.3389, 0.1282]], "relaxed_in": "r²SCAN", "starting_structure": "a calculated one from the Alexandria database"}, "ground_state": {"method": "r²SCAN", "program": "dft", "energy_above_hull_meV_per_atom": 29, "magnetic_order": "none"}, "run_times": {"this_property": ["r²SCAN relaxation in a fixed cell for the elastic constants, 7 runs (16 atoms, 48 k-points): from 8 s (1 step) to 23 s (4 steps) on 16 vCPUs (AMD EPYC), summing to 2.0 min."]}}